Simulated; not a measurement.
{"formula": "La8RuIr2Pd", "space_group": "P2/m", "property": "electric field gradients and quadrupole couplings", "method": {"name": "r²SCAN", "program": "our DFT code", "known_error": "These runs use's own PAW data, which differ from the ground state's."}, "notes": ["The gradients are for atoms at rest. Vzz is the tensor's principal value of largest size. A coupling is the size of eQVzz/h, for the isotope's tabulated quadrupole moment Q (Stone, IAEA, INDC(NDS)-0833, 2021). A site's number counts its element's sites in the structure's order.", "Spin–orbit coupling is left out, which can move the gradients at and beside Ir. In our tests it moved some heavy elements' by next to nothing, and Bi's in Bi₂Se₃ by over half."], "caution": "Some of these results are doubtful; see the notes after them.", "structure": {"cell": {"a": 6.824, "b": 8.623, "c": 6.854, "beta": 90.6}, "sites": [["La", "2m", 0.2776, 0, 0.6688], ["La", "2n", 0.2857, 0.5, 0.6593], ["La", "4o", 0.2242, 0.239, 0.1656], ["Ru", "1a", 0, 0, 0], ["Ir", "2l", 0.5, 0.2496, 0.5], ["Pd", "1b", 0, 0.5, 0]], "relaxed_in": "r²SCAN", "starting_structure": "a calculated one from the Alexandria database"}, "values": {"sites": {"La1": {"Vzz_1e21_V_per_m2": 6.19, "asymmetry": 0.02, "isotope": "139La", "quadrupole_coupling_size_MHz": 30.9, "highest_NQR_line_MHz": 6.61}, "La2": {"Vzz_1e21_V_per_m2": 6.88, "asymmetry": 0.33, "isotope": "139La", "quadrupole_coupling_size_MHz": 34.3, "highest_NQR_line_MHz": 7.27}, "La3": {"Vzz_1e21_V_per_m2": 5.2, "asymmetry": 0.6, "isotope": "139La", "quadrupole_coupling_size_MHz": 25.9, "highest_NQR_line_MHz": 5.34}, "Ru": {"Vzz_1e21_V_per_m2": -7.1, "asymmetry": 0.34, "isotope": "101Ru", "quadrupole_coupling_size_MHz": 79.0, "highest_NQR_line_MHz": 23.2}, "Ir": {"Vzz_1e21_V_per_m2": -15.0, "asymmetry": 0.95, "Vzz_axis": "towards a neighbouring La", "isotope": "191Ir", "quadrupole_coupling_size_MHz": 297, "highest_NQR_line_MHz": 169}, "Pd": {"Vzz_1e21_V_per_m2": 7.63, "asymmetry": 0.61, "isotope": "105Pd", "quadrupole_coupling_size_MHz": 122, "highest_NQR_line_MHz": 34.4}}}, "ground_state": {"method": "r²SCAN", "program": "our DFT code", "energy_above_hull_meV_per_atom": 40, "magnetic_order": "none"}, "notes_on_the_results": {"notes": ["By Löwdin's projections in our DFT code, Ir's d orbitals hold 8.09 electrons, and dxy + dx²−y² − (dxz + dyz)/2 − dz² is +0.02, with z along the axis of Vzz. These counts move charge from anions to cations, so they compare only between sites with like neighbours, and to about 0.03 electron. A positive imbalance makes Vzz more positive, but uneven p orbitals, which aren't counted, often outweigh it.", "The gradient at Pd is what is left of large parts that cancel. In our repeats of gradients over 0.3 × 10²¹ V/m² that passed our other checks, our DFT code's and VASP's sizes differed by over a quarter at 3 of 36 sites of Pd.", "The gradient at Ir is less sure than the known error says.", "At La1, La2, La3, Ru and Pd, a coarser mesh of k-points may change the gradient by up to a quarter, or by 0.04 × 10²¹ V/m² where it is small.", "Where the asymmetry is near 1, Vzz's sign and axis say little."]}, "run_times": {"this_property": ["Our DFT code, r²SCAN single point with electric field gradients (12 atoms, 480 k-points): 6.8 min on 4 vCPUs (Intel Xeon).", "Our DFT code, r²SCAN single point with electric field gradients on a coarser k-mesh as a check (12 atoms, 200 k-points): 2.5 min on 4 vCPUs (Intel Xeon).", "Our DFT code, r²SCAN single point (12 atoms, 200 k-points): 27 s on 16 vCPUs (Intel Xeon).", "Together these used 44 vCPU-minutes."]}}